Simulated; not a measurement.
{"fragment": "H", "formula": "H", "covered_by": "I*, 13 in the cell, or 8.2 a nm²", "face": "MnP-type RhSi(011)", "about": "Part of a network of reactions for the thermal atomic layer deposition of RhSi on itself. The slab was cut from the crystal at rev-vdW-DF2's lattice (a = 5.570, b = 3.107, c = 6.393 Å), and is 7.0 Å thick, with its lowest 50% of atoms held and Si outermost. In rev-vdW-DF2 it had the lowest surface energy of 38 endings of 9 low-index faces that aren't polar, each in its smallest cell, at chemical potentials midway between those of the film's equilibria with its two neighbouring solids. In rev-vdW-DF2's tests of this slab with Cl, CO and an adatom, a finer k-mesh than the energies' moved an energy of adsorption by up to 0.02 eV (1.2%), and more held layers by 0.05 eV (3.8%), where the percentages are of those energies' mean size. The film is taken to be this form of the crystal, though it may grow in another, or be amorphous.", "method": "Plane-wave PAW DFT in our DFT code. rev-vdW-DF2 made the structures and vibrations, from starts that learned potentials proposed, and r²SCAN+rVV10, optB88-vdW and RPBE are single points on those structures. optB88-vdW is close kin to rev-vdW-DF2, so their agreement shows little. RPBE has no dispersion, so it binds large fragments too weakly, to the slab and to each other. A star marks what is adsorbed. Energies are electronic, with no zero-point energy unless they say so. PET-MAD ran with D3 dispersion. The slab is Rh48Si48, with its lowest 48 atoms held, in a cell of 1.58 nm² by 22.5 Å, with a dipole correction. Its k-mesh is 2×2 shifted for structures and 2×2 shifted for energies, which are extrapolated from a Gaussian smearing of 0.2 eV. Each energy had a search for lower electronic states. rev-vdW-DF2's also tested for a magnet, and the other methods have spin only where it found one. In a bond or a structure the slab's atoms are marked (s) and the layer's (l), and z is from the slab's highest atom under the layer alone. Atoms count as bonded within 1.22 times the sum of their covalent radii plus 0.1 Å, and hollows of different stacking aren't told apart. Wavenumbers are with the slab held still, so by the reduced mass the stretch of a bond to one of its atoms is too low, by up to about half where that atom is much the lighter. The layer is held still too, so the stretch of a heavy atom's bond to one of its light atoms can be several times too low. The layer's copies are spectators, and whatever the equation names is added to them. Every structure has that same count, which stay whole on the slab but are arranged anew, and its energy is taken against the layer alone, as its own search arranged it, which needn't be the lowest way. What is added can squeeze the spectators into the rest of a small cell, which can cost more than on a wide face at this coverage. Only a metal atom that is added, bare or in a complex, may bond to spectators, and not if one of its ligands is their like. Any other bond to one counts as another species, and so as another step. Whether such a layer would form, or last at a process's temperature, isn't tested here.", "the_layer_alone_in_rev-vdW-DF2": {"copies_by_their_bonds": {"I to 1 Si": 6, "I to 2 Rh and 1 Si": 4, "I to 2 Rh": 3}}, "known_errors": ["Against 9 binding energies of H, O and small molecules on Ru, Rh and Ir, derived from measurements, the mean absolute error was 0.33 eV (29% of the mean size) in rev-vdW-DF2, 0.49 (43%) in r²SCAN+rVV10, 0.33 (29%) in optB88-vdW and 0.29 (25%) in RPBE. In rev-vdW-DF2, all of them were too strong. RPBE's error is mostly that of NH₃ and two alkanes, which it binds too weakly or not at all. In rev-vdW-DF2, 7 differences between them of over 0.2 eV (0.61 on average) were 25% off, and 100% had the right sign. So rev-vdW-DF2 missed our pass mark (0.2 eV and 25%, with differences under 50% off and 85% right in sign). Trends between faces are barely tested. No measured case had a halogen, a precursor or a large ligand, or was on Mo or a compound.", "That check is of clean faces. Among spectators only two values were checked, water's binding among O on Ru and CO's barrier to burning among O on Rh (with 0.44 of a layer, against the measured 0.5), and the mean absolute error was 0.18 eV (20% of the mean size) in rev-vdW-DF2, 0.33 (37%) in r²SCAN+rVV10, 0.18 (21%) in optB88-vdW and 0.27 (30%) in RPBE. These are too few for a pass.", "A lower arrangement may exist. A fragment that is no step's reactant has seldom had such a start.", "Of 161 random states and tops on covered faces, a search twice as long from another seed found one lower by over 0.1 eV for 29 (18%), by 1.12 eV at most, and only a higher one for 25. It found one for 1 of the 2 that had none.", "In 14 random cases with no spin in the narrower cells, VASP's r²SCAN+rVV10 gave the saddles' heights over their two ends within 0.008 eV of this program's on average (1.0% of their mean size), and 0.04 eV at worst."], "search": "The learned potential PET-MAD relaxed 64 starts, and then 32 changes to the lowest. Some were set aside, as two spectators came within bonding distance (18 starts); a spectator rose out of contact with the slab (5 starts); it bonded to a spectator (3 starts). Another learned potential relaxed the lowest again. DFT relaxed 2 of the proposed structures.", "reaction": "0.5 H2(g) → H*", "its_energy_eV": {"covered": {"rev-vdW-DF2": -0.22, "r²SCAN+rVV10": -0.3, "optB88-vdW": -0.17, "RPBE": -0.02, "range": "0.28 eV, 158% of their mean size (0.13 eV without RPBE)", "signs": "too near zero to tell"}, "clean": {"rev-vdW-DF2": -0.29, "r²SCAN+rVV10": -0.37, "optB88-vdW": -0.31, "RPBE": -0.22}}, "rise_from_the_clean_face_eV": {"rev-vdW-DF2": 0.07, "r²SCAN+rVV10": 0.07, "optB88-vdW": 0.15, "RPBE": 0.2, "range": "0.13 eV, 106% of their mean size (0.08 eV without RPBE)", "signs": "agree"}, "in_rev-vdW-DF2": {"bonded": "H to 1 Rh", "bonded_on_the_clean_face": "H to 1 Si", "bonds_to_the_slab_Å": {"H1–Rh(s)": [1.59]}, "bader_charge_e": -0.06, "work_function_eV": {"the_layer_alone": 5.02, "with_it": 5.0}, "wavenumbers_cm-1": "349 440 1947", "to_the_nearest_spectators_Å": ["H1–I(l) 3.15", "H1–I(l) 3.21", "H1–I(l) 3.31"], "structure_Å": "H1 0.00 0.00 0.35; Rh(s) 0.50 -0.27 -1.14; I(l) 2.27 0.29 2.52; I(l) -2.94 -0.65 1.46; I(l) -0.02 -2.56 2.45"}, "run_times": ["a search for a fragment's layers with the learned potential PET-MAD (116 atoms): 2,621 s on 16 vCPUs (AMD EPYC).", "anneals by molecular dynamics, and relaxations with a learned potential, and not DFT (109 atoms): 103 s on one shared H100.", "relaxations with a learned potential, and not DFT, 2 runs (109 to 110 atoms): 1 s each on one shared H100.", "rev-vdW-DF2 relaxation of a slab in our DFT code, 7 runs (109 to 110 atoms): 97 to 286 s each on 16 vCPUs (AMD EPYC, Intel Xeon).", "rev-vdW-DF2 single point on a slab in our DFT code, with a search for lower electronic states, 3 runs (109 to 110 atoms): 131 to 431 s each on 16 vCPUs (AMD EPYC, Intel Xeon).", "a search for a fragment's poses with the learned potential PET-MAD (97 atoms): 116 s on 16 vCPUs (AMD EPYC).", "a search for a fragment's poses among spectators with the learned potential PET-MAD (110 atoms): 359 s on 16 vCPUs (AMD EPYC).", "r²SCAN+rVV10 single point on a slab in our DFT code, with a search for lower electronic states, 2 runs (109 to 110 atoms): 225 to 741 s each on 16 vCPUs (AMD EPYC, Intel Xeon).", "optB88-vdW single point on a slab in our DFT code, with a search for lower electronic states, 2 runs (109 to 110 atoms): 37 to 73 s each on 16 vCPUs (AMD EPYC).", "RPBE single point on a slab in our DFT code, with a search for lower electronic states, 2 runs (109 to 110 atoms): 29 to 41 s each on 16 vCPUs (AMD EPYC).", "rev-vdW-DF2 force constants of an adsorbate by finite differences in our DFT code (110 atoms): 187 s on 16 vCPUs (AMD EPYC)."]}